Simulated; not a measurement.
{"formula": "CrGeRuO6", "space_group": "P4_2nm", "property": "effective masses", "method": {"name": "r²SCAN+U without spin–orbit coupling or phonons, as the bare bands' conductivity masses, averaged over each edge's carriers at 300 K", "program": "The DFT code and BoltzTraP2 26.3.1"}, "notes": ["A carrier's mass is the harmonic mean over directions.", "The distance to the next band is the least at one k-point, among the states within 0.1 eV of the edge.", "A density-of-states mass is that of one band with both spins which would hold as many carriers.", "The moments are held in their order, which a real crystal may have lost at 300 K. Another order, even of nearly the same energy, can halve or double a heavy mass.", "These masses can depend strongly on the U, and with the same U two codes differed by a quarter in one of our tests. Real carriers in such a crystal may hop as small polarons, which are left out.", "The remaining notes are on the crystal's structure and ground state.", "r²SCAN+U can choose the wrong magnetic order, or give one to a crystal that really has none."], "caution": "Some of these results are doubtful; see the notes after them.", "values": {"electron_mass_mₑ": 3.2, "electron_masses_by_direction_mₑ": {"in the ab plane": 3.0, "along c": 3.9}, "electron_density_of_states_mass_mₑ": 2.7, "effective_density_of_conduction_states_at_300_K_per_cm3": 1.1e+20, "conduction_bottom_at": "A", "distance_to_the_next_conduction_band_of_its_spin_eV": 0.16, "distance_to_the_conduction_bottom_of_the_other_spin_eV": 1.92, "hole_mass_mₑ": 2.3, "hole_masses_by_direction_mₑ": {"in the ab plane": 1.6, "along c": 11}, "hole_density_of_states_mass_mₑ": 4.8, "effective_density_of_valence_states_at_300_K_per_cm3": 2.7e+20, "valence_top_at": "M", "distance_to_the_next_valence_band_of_its_spin_eV": 0.0, "distance_to_the_valence_top_of_the_other_spin_eV": 0.15}, "structure": {"cell": {"a": 4.512, "c": 8.808}, "sites": [["Cr", "2a", 0, 0, 0], ["Ge", "2a", 0, 0, 0.3326], ["Ru", "2a", 0, 0, 0.6699], ["O", "4c", 0.191, 0.191, 0.4967], ["O", "4c", 0.1914, 0.1914, 0.1714], ["O", "4c", 0.203, 0.203, 0.833]], "relaxed_in": "r²SCAN+U (U = 1 eV on Cr)", "starting_structure": "a calculated one from the Alexandria database"}, "ground_state": {"method": "r²SCAN+U", "program": "dft", "energy_above_hull_meV_per_atom": 15, "magnetic_order": "ferrimagnetic"}, "notes_on_the_results": {"notes": ["Two bands of one spin meet at the valence top, to within 5 meV.", "HSE06 puts the valence top at A, so the holes' masses may differ from these.", "The gap of these bands, 0.23 eV, is well under HSE06's, 1.27, but HSE06 can overstate the gaps of such compounds, so either may be the nearer.", "The real crystal may be a metal, without these band edges.", "The remaining notes are on the crystal's structure and ground state.", "The crystal has moments on Ru, which has no U, and in our tests on such compounds so narrow a gap in r²SCAN+U was typically a seventh of HSE06's.", "The ground state leaves out spin–orbit coupling, which is strong on Ru, and can change or remove the moments, and with them the order and any gap."], "on_the_method": {"known_error": "We have no test on magnets or on bands as narrow as its electrons', whose masses depend strongly on the functional and the U, and whose real carriers often hop as small polarons."}}, "run_times": {"this_property": ["r²SCAN+U single point with band energies, 6 runs (18 atoms, 192 k-points, spin-polarised): from 20 s (bands at 60 k-points) to 1.9 min (bands at 320 k-points) on 16 vCPUs, summing to 5.5 min.", "r²SCAN+U single point with band energies (18 atoms, 192 k-points, bands at 1 k-point, spin-polarised): 31 s on 4 vCPUs (AMD EPYC).", "BoltzTraP2, band interpolation and Boltzmann transport (18 atoms, 9 bands, 522 irreducible k-points): 16 s on 4 vCPUs (Intel Xeon).", "Together these used 91 vCPU-minutes."]}}